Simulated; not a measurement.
{"formula": "Sr2ZnTeO6", "space_group": "C2/m", "property": "Bader charges", "method": {"name": "r²SCAN, with Bader's analysis of the density", "program": "our DFT code", "known_error": "In our tests on over 100 crystals, our DFT code's and VASP's mean charges of an element differed by 0.01 e in the median, and by about 0.3 e at most, in perchlorates, where our DFT code's match a calculation with all the electrons."}, "notes": ["A Bader charge is not an oxidation state: in a salt it's usually smaller, and in an alloy it also counts how the atoms share the space.", "Our own script averages the atoms' charges, and gives any maximum of the density on a bond between two like atoms of a non-metal or metalloid to those atoms.", "The values leave out spin–orbit coupling.", "The remaining notes are on the crystal's structure and ground state.", "The gap of an oxide of Zn, Cd, In or tetravalent Sn in r²SCAN is often half the real one."], "values": {"mean_charges_e": {"Sr": 1.64, "Zn": 1.44, "Te": 3.41, "O": -1.35}, "mean_basin_volumes_Å3": {"Sr": 15.8, "Zn": 8.4, "Te": 8.2, "O": 12.9}}, "structure": {"cell": {"a": 9.71, "b": 5.612, "c": 5.671, "beta": 125.55}, "sites": [["Sr", "4i", 0.2501, 0, 0.7473], ["Zn", "2a", 0, 0, 0], ["Te", "2d", 0, 0.5, 0.5], ["O", "4i", 0.2598, 0, 0.2032], ["O", "8j", 0.03, 0.2588, 0.292]], "relaxed_in": "r²SCAN", "starting_structure": "a calculated one from the Open Quantum Materials Database"}, "ground_state": {"method": "r²SCAN", "program": "our DFT code", "energy_above_hull_meV_per_atom": 6, "magnetic_order": "none"}, "run_times": {"this_property": ["Our DFT code, r²SCAN single point with Bader charges (10 atoms, 300 k-points): 15 s on 4 vCPUs (AMD EPYC)."]}}